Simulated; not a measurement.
{"formula": "Mn2CrSi", "space_group": "Fm-3m", "property": "magnetic ground state among collinear orders", "method": {"name": "r²SCAN", "program": "dft", "known_error": "On metals of V to Ni other than oxides and halides in our tests, it told rightly whether a magnet has a net moment or is an antiferromagnet in 82 of 96, made strong magnets' net moments 14% too large on average, and gave moments to 13 of 22 that have no magnetic order. Its competing phases and elements may have used any of our builds. Put on one zero, their energies agreed within 0.13 meV per atom in nine of ten, but about one magnetic run in fifty ended in another state."}, "notes": ["The moments are spins alone, and a site's is that within a sphere whose radius is about 0.4 of its atom's shortest bond.", "Moments that are too large can reverse the polarisation's sign, as they do in iron.", "r²SCAN puts the magnetic metals Cr, Fe and Co too low in energy beside many of their compounds, so one that has been made can seem unstable, most of all where that element is among its competing phases.", "In our tests r²SCAN made most magnetic metals' net moments too large, a few by over half. A weak moment can be several times too large, and even a large one may not be real.", "r²SCAN's large moments on Mn made several metals' volumes over 5% too large in our tests."], "caution": "Some of these results are doubtful; see the notes after them.", "values": {"magnetic_order": "ferrimagnetic", "kind_of_order_is_decided_in_this_method": true, "net_moment_μB_per_formula_unit": 3.9, "magnetisation_T": 0.84, "site_moments_μB": {"Mn": 3.52, "Cr": -3.03}, "spin_polarisation_at_fermi_level_percent": -58, "list_of_orders": [{"order": "the ground state's order (spins opposed in all of the Cr–Mn pairs at 2.60 Å and none of the Mn–Mn pairs at 3.00 Å)", "energy_meV_per_magnetic_atom": 0}, {"order": "spins opposed in 3/4 of the Cr–Mn pairs at 2.60 Å and half of the Mn–Mn pairs at 3.00 Å", "energy_meV_per_magnetic_atom": 161}, {"order": "spins opposed in half of the Cr–Mn pairs at 2.60 Å and 2/3 of the Mn–Mn pairs at 3.00 Å", "energy_meV_per_magnetic_atom": 188}]}, "structure": {"cell": {"a": 6.005}, "sites": [["Mn", "8c", 0.25, 0.25, 0.25], ["Cr", "4a", 0, 0, 0], ["Si", "4b", 0.5, 0.5, 0.5]], "relaxed_in": "r²SCAN", "starting_structure": "a calculated one from the Alexandria database"}, "ground_state": {"method": "r²SCAN", "program": "dft", "energy_above_hull_meV_per_atom": 142}, "notes_on_the_results": {"notes": ["By their coarse meshes of k-points, the list's energies can be several meV off.", "The polarisation is averaged over about 0.1 eV, and is negative since it favours the minority spin.", "Spins are opposed in all of the Cr–Mn pairs at 2.60 Å and in none of the Mn–Mn pairs at 3.00 Å.", "This is the lowest state found from 24 collinear starts. The list's distances and energies, per Mn or Cr atom, are from rougher runs with fewer k-points, on one structure close to the final one. With the two compared states relaxed and with the full k-points, this state lies 21 meV per Mn or Cr atom below the state that parallel spins led to. Some spins of a parallel start turned over by themselves, so there is no relaxed parallel state to compare with. The list leaves out further states, from +303 up."]}}